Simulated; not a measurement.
{"formula": "Ca3PbH2", "space_group": "Cmcm", "property": "Bader charges", "method": {"name": "r²SCAN, with Bader's analysis of the density", "program": "our DFT code", "known_error": "In our tests on over 100 crystals, our DFT code's and VASP's mean charges of an element differed by 0.01 e in the median, and by about 0.3 e at most, in perchlorates, where our DFT code's match a calculation with all the electrons."}, "notes": ["A Bader charge is not an oxidation state: in a salt it's usually smaller, and in an alloy it also counts how the atoms share the space.", "Our own script averages the atoms' charges, and gives any maximum of the density on a bond between two like atoms of a non-metal or metalloid to those atoms.", "The values leave out spin–orbit coupling.", "The remaining notes are on the crystal's structure and ground state.", "The ground state's two gaps alone don't show whether spin–orbit coupling has inverted the bands.", "Without spin–orbit coupling, the gap in r²SCAN of a compound of Pb, Bi or Po can be far wider than the real one, as it is in PbTe and Bi₂Te₃.", "With spin–orbit coupling a gap in r²SCAN is usually too narrow, unless the bands are inverted, so it needn't be nearer the real one than the gap without."], "values": {"mean_charges_e": {"Ca": 1.38, "Pb": -2.52, "H": -0.8}, "mean_basin_volumes_Å3": {"Ca": 15.8, "Pb": 63.1, "H": 11.6}}, "structure": {"cell": {"a": 8.887, "b": 11.415, "c": 5.265}, "sites": [["Ca", "4c", 0, 0.1084, 0.25], ["Ca", "8g", 0.2033, 0.3893, 0.25], ["Pb", "4c", 0, 0.6929, 0.25], ["H", "8e", 0.1515, 0, 0]], "relaxed_in": "r²SCAN", "starting_structure": "a measured one from the Crystallography Open Database"}, "ground_state": {"method": "r²SCAN", "program": "our DFT code", "energy_above_hull_meV_per_atom": 0, "magnetic_order": "none"}, "run_times": {"this_property": ["Our DFT code, r²SCAN single point with Bader charges (12 atoms, 175 k-points): 14 s on 4 vCPUs (AMD EPYC)."]}}